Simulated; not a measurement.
{"formula": "K2PbF4", "space_group": "Pbam", "property": "refractive index and optical absorption", "method": {"name": "r²SCAN by independent particles, moved to HSE06's gap, without excitons, local fields, phonons or spin–orbit coupling", "program": "dft", "known_error": "In our tests on 54 crystals with direct gaps over 1.2 eV, it missed the refractive index measured below the gap by 3% on average, while Abbe numbers were about a quarter too high, and absorption near the edge was often only half the measured."}, "notes": ["If p, d or f levels of Pb form a band edge, spin–orbit coupling mixes them, which can shrink the spread between polarisations.", "The onsets share the error of HSE06's gap. In our tests on ten halides of Tl or Pb, HSE06 without spin–orbit coupling missed the measured gap by 0.3 eV on average, either way.", "In our tests on five halides of Tl or Pb, HSE06's gap with the coupling was 0.4 to 1.0 eV narrower than the measured one.", "Coordinates of k are in the reciprocal axes of the conventional cell.", "The remaining notes are on the crystal's structure and ground state.", "Without spin–orbit coupling, the gap in r²SCAN of a halide of Tl or Pb is typically about 10% too narrow.", "With spin–orbit coupling a gap in r²SCAN is usually too narrow, so it needn't be nearer the real one than the gap without."], "caution": "Some of these results are doubtful; see the notes after them.", "values": {"refractive_index_at_long_wavelengths": 1.56, "electronic_permittivity": 2.44, "refractive_index_at_589_nm": 1.58, "refractive_index_at_589_nm_by_polarisation": {"along a": 1.57, "along b": 1.58, "along c": 1.59}, "birefringence_at_long_wavelengths": 0.021, "birefringence_at_589_nm": 0.022, "abbe_number": 41, "onset_of_direct_absorption_at_1_per_μm_eV": 5.77, "onset_above_band_gap_eV": 0.68, "onset_of_direct_absorption_at_10_per_μm_eV": 5.87, "direct_absorption_at_589_nm_per_μm": 0, "efficiency_of_an_ideal_solar_cell_0.5_μm_thick_by_direct_absorption_percent": 0.0}, "structure": {"cell": {"a": 6.491, "b": 10.752, "c": 3.853}, "sites": [["K", "4g", 0.0642, 0.3168, 0], ["Pb", "2b", 0, 0, 0.5], ["F", "4g", 0.2309, 0.0433, 0], ["F", "4h", 0.1539, 0.7953, 0.5]], "relaxed_in": "r²SCAN", "starting_structure": "a calculated one from the Alexandria database"}, "ground_state": {"method": "r²SCAN", "program": "dft", "energy_above_hull_meV_per_atom": 14, "magnetic_order": "none"}, "notes_on_the_results": {"notes": ["Every transition is moved up by 0.97 eV, which makes the least direct gap 5.77 eV, as in HSE06. The band gap in HSE06 is 5.10 eV, and without phonons nothing is absorbed between the two.", "The transition across r²SCAN's least direct gap, at the zone-boundary point k = (0.5, 0.5, 0), is allowed: its Kane energy 2|p|²/m is 1.38 eV, as a mean over polarisations (2.8 along a, 1.3 along b and 0.00 along c). Several states lie at each end, and the Kane energy is summed over those at one end.", "Some polarisation reaches 1 per μm at 5.77 eV, and at 6.20 eV all of them do, a spread of 0.42 eV. By axis, it is first reached at 5.77 eV along a, 5.77 eV along b and 6.20 eV along c.", "Up to 13 eV, the mean ε₂, smoothed by 0.1 eV, has peaks of 2.2 at 6.5 eV, 2.7 at 7.5 eV, 2.2 at 9.1 eV and 1.2 at 11.8 eV.", "Spin–orbit coupling, which is left out, narrows the least direct gap by 0.31 eV, and may move the onsets by as much."]}, "run_times": {"this_property": ["HSE06 single point with band energies (14 atoms, 30 k-points, bands at 8 k-points): 36 s on 16 vCPUs (AMD EPYC).", "r²SCAN single point with independent-particle optics (14 atoms, 60 k-points, 30-point k-mesh for the optics, 113 bands, k·p interpolation between the k-points): 42 s on 4 vCPUs (AMD EPYC).", "r²SCAN single point with independent-particle optics (14 atoms, 60 k-points, 1 k-point for the optics, 32 empty bands): 8 s on 4 vCPUs (AMD EPYC).", "Together these used 13 vCPU-minutes."]}}